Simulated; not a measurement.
{"formula": "Rb2KH3", "space_group": "Immm", "property": "electric field gradients and quadrupole couplings", "method": {"name": "r²SCAN+rVV10", "program": "dft", "known_error": "In our tests on 74 crystals, 83 quadrupole couplings of various elements lay typically 10% from the measured ones, and within 25% four times in five, though small ones can be far off."}, "notes": ["The gradients are for atoms at rest. Vzz is the tensor's principal value of largest size. A coupling is the size of eQVzz/h, for the isotope's tabulated quadrupole moment Q (Stone, IAEA, INDC(NDS)-0833, 2021). A site's number counts its element's sites in the structure's order.", "Our tests had no ²H.", "The remaining notes are on the crystal's structure and ground state.", "The gap in r²SCAN+rVV10 is typically 20 to 30% too narrow, by our tests."], "values": {"sites": {"Rb": {"Vzz_1e21_V_per_m2": 0.86, "asymmetry": 0.14, "isotope": "87Rb", "quadrupole_coupling_size_MHz": 2.78, "highest_NQR_line_MHz": 1.39}, "K": {"Vzz_1e21_V_per_m2": -0.69, "asymmetry": 0.74, "Vzz_axis": "along a", "isotope": "39K", "quadrupole_coupling_size_MHz": 1.01, "highest_NQR_line_MHz": 0.55}, "H1": {"Vzz_1e21_V_per_m2": -0.026, "asymmetry": 0.1, "isotope": "2H", "quadrupole_coupling_size_MHz": 0.0018, "highest_NQR_line_MHz": 0.0014}, "H2": {"Vzz_1e21_V_per_m2": 0.009, "asymmetry": 0.07, "isotope": "2H", "quadrupole_coupling_size_MHz": 0.0006, "highest_NQR_line_MHz": 0.0005}}}, "structure": {"cell": {"a": 4.117, "b": 5.854, "c": 12.408}, "sites": [["Rb", "4i", 0, 0, 0.3333], ["K", "2a", 0, 0, 0], ["H", "2d", 0.5, 0, 0.5], ["H", "4j", 0.5, 0, 0.1579]], "relaxed_in": "r²SCAN+rVV10", "starting_structure": "a calculated one from the Alexandria database"}, "ground_state": {"method": "r²SCAN+rVV10", "program": "dft", "energy_above_hull_meV_per_atom": 4, "magnetic_order": "none"}, "run_times": {"this_property": ["r²SCAN+rVV10 single point with electric field gradients (6 atoms, 243 k-points): 12 s on 4 vCPUs (Intel Xeon)."]}}